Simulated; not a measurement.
{"formula": "MnAl6", "space_group": "Cmcm", "property": "dilute substitutional solute", "of": {"solute": "Mg"}, "method": {"name": "r²SCAN supercell, relaxed in a fixed cell and corrected for its strain", "program": "dft", "known_error": "In pure non-magnetic metals, plain r²SCAN missed 22 measured heats of solution by 0.13 eV on average and up to 0.5, 32 changes of volume by 0.6 Å³ and up to 3.8, with transition metals' the worst, and 18 bindings with a vacancy by 0.07 eV and up to 0.2, and all three heats at saturation were 0.3 to 0.7 eV too high; no compound was checked; no magnet was checked in this functional."}, "notes": ["One atom of Mg took the place of one of Al or Mn in an antiferromagnetic supercell of 56 atoms that repeats every 9.9 Å, and the atoms were relaxed in the fixed cell. Each of four unlike sites was calculated.", "An element's sites are numbered in the order in which the structure lists them.", "The remaining notes are on the crystal's structure and ground state.", "r²SCAN can give a metal moments that are too large, or that the real one lacks, and can choose the wrong order."], "structure": {"cell": {"a": 7.502, "b": 6.427, "c": 8.816}, "sites": [["Mn", "4c", 0, 0.0382, 0.25], ["Al", "8e", 0.1748, 0, 0], ["Al", "8f", 0, 0.3582, 0.1001], ["Al", "8g", 0.1834, 0.711, 0.25]], "relaxed_in": "r²SCAN", "starting_structure": "a calculated one from the Materials Project"}, "values": {"replaces": "Al", "site": ["Al", "8g", 0.1834, 0.711, 0.25], "heat_of_solution_from_its_element_eV": 0.4, "chemical_potential_of_the_replaced_atom_for_that_heat_from_its_element_eV": 0.0, "heat_of_solution_at_saturation_eV": 0.5, "change_of_volume_Å3_per_solute_atom": 7.7}, "ground_state": {"method": "r²SCAN", "program": "dft", "energy_above_hull_meV_per_atom": 16, "magnetic_order": "antiferromagnetic"}, "notes_on_the_results": {"notes": ["Its heat of solution on Al3 is 0.40 eV, counted from hcp Mg (space group P6_3/mmc). That is for the growth of the host that favours the solute most, with a chemical potential, counted from the element at 0 K, of 0.00 eV for Al, in equilibrium with elemental Al. The heat would be 0.48 eV on Al2, 0.70 eV on Al1 and 1.71 eV on Mn, in the growth that favours each. At saturation the heat on Al3 is 0.50 eV, with chemical potentials, counted from the elements at 0 K, of −0.10 eV for Mg and 0.00 eV for Al, in equilibrium with elemental Al, solid Mn₃Al₁₀ from the Materials Project and solid Mg₃Mn₂Al₁₈ from the Materials Project. The higher the heat at saturation, the less dissolves.", "With the Mg on Al3, relaxing moves the nearest atoms: 2 Mn by 0.09 Å outwards; 9 Al by 0.03 Å outwards on average. The Mg ends 0.04 Å off the site, and as nearest neighbours has 2 Mn at 2.61 to 2.72 Å and 9 Al at 2.77 to 2.97 Å. By the cell's stress and the host's bulk modulus, each atom of Mg would swell the crystal by 7.7 Å³, or 51% of a mean atom's volume. For the fixed cell's strain, 0.01 eV has been taken off its energy there. The Mg itself has next to no moment. The cell has a net moment of 0.40 μB.", "On Al2 the Mg would change the volume by +7.0 Å³, and has 1 Mn at 2.54 Å and 8 Al at 2.56 to 2.90 Å. On Al1 it would change the volume by +8.0 Å³, and has 9 Al at 2.66 to 2.91 Å and 2 Mn at 2.67 Å. On Mn it would change the volume by +15.0 Å³, and has 10 Al at 2.65 to 2.81 Å.", "No site between the atoms was calculated. Each cell was relaxed again after the Mg had been pushed 0.3 Å off its place, so that no symmetry could hold it. That gained no more than 0.02 eV. A lower form may still have been missed. Zero-point motion and the entropy of vibrations are left out."]}, "run_times": {"this_property": ["Choice of a supercell: 2 s on 16 vCPUs (Intel Xeon).", "r²SCAN single point (14 atoms, 768 k-points, spin-polarised): 29 s on 16 vCPUs (AMD EPYC).", "r²SCAN single point, 6 runs (spin-polarised): from 30 s (14 atoms, 768 k-points) to 4.6 min (56 atoms, 192 k-points) on 16 vCPUs (AMD EPYC), summing to 16 min.", "r²SCAN relaxation in a fixed cell, 12 runs (56 atoms, 3×3×3 k-mesh, spin-polarised): from 48 s (6 steps) to 88 s (4 steps) on 16 vCPUs (AMD EPYC), summing to 13 min.", "Together these used 7.8 vCPU-hours.", "Its runs, timed or not, include those on the perfect crystal, but not any shared ones behind its elements' energies and its competing phases."]}}